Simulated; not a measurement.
{"formula": "K2PtCl4", "space_group": "P4/mmm", "property": "spin–orbit splittings at the band edges", "method": {"name": "r²SCAN with spin–orbit coupling", "program": "dft", "known_error": "In our tests on 11 semiconductors with no atom heavier than tellurium, r²SCAN's split-off energies were typically 5% under the measured ones (in Carrier and Wei, arXiv:cond-mat/0403409), while its gaps are usually too narrow, and its spin splittings have had only one test against measurement (Sakano et al., arXiv:1205.3005)."}, "notes": ["The bands, and so the gap, were made self-consistent with spin–orbit coupling, with no atom moved.", "The crystal has an inversion, which with time reversal keeps every level twofold, so no band's spins are split.", "The remaining notes are on the crystal's structure and ground state.", "In our tests on compounds of Rh, Ir, Pd, Pt or Au with oxygen or a halogen, the gap in r²SCAN+rVV10 was typically 30 to 50% narrower than HSE06's, which may itself be too wide.", "With spin–orbit coupling a gap in r²SCAN+rVV10 is usually too narrow, so it needn't be nearer the real one than the gap without."], "values": {"r²SCAN_gap_without_the_coupling_eV": 2.09, "r²SCAN_gap_with_the_coupling_eV": 1.87, "valence_top_at": "R", "conduction_bottom_at": "M", "valence_spin_splitting_meV": 0, "valence_spin_splitting_coefficient_α_eV_Å": 0, "conduction_spin_splitting_meV": 0, "conduction_spin_splitting_coefficient_α_eV_Å": 0}, "structure": {"cell": {"a": 6.958, "c": 4.045}, "sites": [["K", "2e", 0, 0.5, 0.5], ["Pt", "1a", 0, 0, 0], ["Cl", "4j", 0.2351, 0.2351, 0]], "relaxed_in": "r²SCAN+rVV10", "starting_structure": "a measured one from the Crystallography Open Database"}, "ground_state": {"method": "r²SCAN+rVV10", "program": "dft", "energy_above_hull_meV_per_atom": 16, "magnetic_order": "none"}, "notes_on_the_results": {"notes": ["Without the coupling, neither edge is a threefold level that lies clear of the other bands, so no split-off energy is given."]}, "run_times": {"this_property": ["r²SCAN single point, 2 runs (7 atoms): 7 s (48 k-points) and 10 s (192 k-points) on 4 vCPUs (AMD EPYC).", "r²SCAN single point with band energies, 3 runs (7 atoms, 48 k-points): from 6 s (bands at 5 k-points) to 9 s (bands at 54 k-points) on 4 vCPUs (AMD EPYC), summing to 22 s.", "r²SCAN+SOC single point with band energies (7 atoms, 48 k-points, with a search for the band edges over many further k-points): 7 s on 16 vCPUs (AMD EPYC).", "Together these used 4.5 vCPU-minutes."]}}